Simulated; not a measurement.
{"formula": "RbLiSe", "space_group": "P4/nmm", "property": "lattice thermal conductivity", "of": {"temperature_K": 600}, "method": {"name": "the phonons' Boltzmann equation with three-phonon, four-phonon and isotope scattering, and wave-like tunnelling between branches, on forces from r²SCAN+rVV10", "program": "The DFT code, phono3py 4.13 and FourPhonon 1.3, with our own scripts for the force constants", "known_error": "In our tests near 300 K, some in PBEsol, crystals that were too anharmonic for this method or had imaginary modes came out at 0.3 to 4 times the measured value."}, "notes": ["The crystal is taken as perfectly ordered, and any mixing of its elements on one kind of site, as in a solid solution, would usually lower the conductivity, and greatly if their masses differ widely.", "Wavevectors q are in the reciprocal axes of the conventional cell.", "The remaining notes are on the crystal's structure and ground state.", "The gap in r²SCAN+rVV10 is typically 20 to 30% too narrow, by our tests."], "caution": "Some of these results are doubtful; see the notes after them.", "values": {"conductivity_W_per_m_K": null}, "structure": {"origin_choice": 2, "cell": {"a": 4.577, "c": 7.442}, "sites": [["Rb", "2c", 0.25, 0.25, 0.3417], ["Li", "2a", 0.75, 0.25, 0], ["Se", "2c", 0.25, 0.25, 0.8187]], "relaxed_in": "r²SCAN+rVV10", "starting_structure": "a calculated one from the Materials Project"}, "ground_state": {"method": "r²SCAN+rVV10", "program": "dft", "energy_above_hull_meV_per_atom": 0, "magnetic_order": "none"}, "notes_on_the_results": {"notes": ["The conductivity isn't settled, since in displacements as large as thermal motion's at 600 K the cubic forces are 31.0% of the harmonic ones, and we trust force constants of the lattice at rest only up to 30%. Its phonons' widths are on average 6.6% of their frequencies. The fitted force constants give no imaginary phonon.", "The solution itself came to 1.09 W/(m K), as a mean over directions. That and the figures below may be far off, and count as no values. In our tests, crystals that were too anharmonic mostly came out at 0.4 to 0.9 times their measured conductivities, but CuI at 4 times. The force constants were fitted to the forces in 108 randomly displaced supercells, with Born charges found by perturbation theory with r²SCAN.", "By direction, the solution came to 1.29 W/(m K) in the plane of a and b, and 0.69 along c.", "The heat capacity is 1.57 MJ/(m³ K). In displacements as large as classical thermal motion's, the cubic forces are 31% of the harmonic ones. The strongest bonds set that figure, which says little of a loosely held atom. Over all the modes, most of which carry little heat, the phonons' widths are on average 6.6% of their frequencies. Four-phonon collisions make 20% of the scattering of those that carry the heat.", "Half of the heat is carried by phonons below 44 cm⁻¹, and nine tenths below 104, in a spectrum that reaches 380 and whose widest gap runs from 139 to 251. Half is carried by free paths of over 7.1 nm, in modes that hold 2.0% of the heat capacity. Half is carried by phonons that are faster than 1.9 km/s, and half by those that live longer than 3.3 ps. These medians follow whichever modes still carry the heat, so more scattering can raise them.", "By frequency, in steps of 20 cm⁻¹ from zero, the shares of the heat are 20, 24, 23, 14, 7, 6 and 1%, with 4% above 140. By branch, counted from the lowest at each wavevector, the first 6 carry 28, 23, 23, 2, 5 and 6%, and the other 12 together 13%.", "These are the 8 modes with the largest shares of the heat on this mesh of 2,025 wavevectors, each with its number of equivalent wavevectors, its frequency, speed and lifetime, and their joint share: branch 3 at q = (1/15, 0, 0), ×4, 18 cm⁻¹, 3.6 km/s, 29 ps, 3.7%; branch 3 at q = (1/15, 0, 1/9), ×8, 23 cm⁻¹, 3.3 km/s, 15 ps, 2.8%; branch 1 at q = (1/15, 0, 0), ×4, 8 cm⁻¹, 1.8 km/s, 75 ps, 2.3%; branch 1 at q = (1/15, 0, 1/9), ×8, 13 cm⁻¹, 1.9 km/s, 33 ps, 2.0%; branch 3 at q = (0, 0, 1/9), ×2, 16 cm⁻¹, 3.2 km/s, 31 ps, 1.6%; branch 2 at q = (1/15, 0, 1/9), ×8, 15 cm⁻¹, 2.4 km/s, 15 ps, 1.5%; branch 2 at q = (1/15, 0, 0), ×4, 13 cm⁻¹, 2.6 km/s, 22 ps, 1.4%; branch 3 at q = (2/15, 1/15, 1/9), ×16, 43 cm⁻¹, 3.4 km/s, 4.2 ps, 1.3%. The modes nearest Γ also stand for the longer waves that the mesh misses, so their shares, and those of the lowest frequencies, depend on the mesh. The four-phonon rates are sampled at random, so the lifetime and share of a mode that is scattered mostly that way can be far off.", "It would be 34% higher without four-phonon scattering, 1% higher with one isotope of each element, and 2% lower by relaxation times, which treat every collision as resisting the flow. Tunnelling between modes gives 10% of it, or 0.11 W/(m K), which is left out of the shares of the heat above. Our own correction for the longest sound waves, which phono3py's mesh samples poorly, gives 8% of the conductivity. In grains of 100 nm, whose walls scatter every phonon, it is 0.93 W/(m K), or 85% as much. Of the heat in those grains, tunnelling aside, half is carried below 51 cm⁻¹ and nine tenths below 108, and the lowest three branches carry 69%. With the bulk crystal's tunnelling, the conductivity within such a grain is 1.12 W/(m K) along a, 1.12 along b and 0.55 along c. Tunnelling isn't calculated again for the mean values without four-phonon scattering, with one isotope of each element and in grains, but is held at 0.11 W/(m K).", "By the fitted force constants, the lowest optical mode at Γ is 69 cm⁻¹, moving the atoms mostly perpendicular to c, with 84% of its kinetic energy on Rb and 16% on Se; and the lowest mode of the waves that double the cell, at Z, is 27 cm⁻¹, moving the atoms mostly perpendicular to c, with 53% of its kinetic energy on Se and 42% on Rb. Under 40 cm⁻¹ the fit can be off by tens of cm⁻¹, and can hide a weak instability.", "At 600 K its phonons are strongly damped. Heat then also shifts their frequencies, which is left out, and can change the value by a third or more.", "A separate calculation of its harmonic spectrum, by frozen waves, found no imaginary mode at its own wavevectors.", "The remaining notes are on the crystal's structure and ground state.", "Learned potentials relaxed some other structures of this formula and put them higher, and DFT didn't calculate them, so one may still be lower."]}, "run_times": {"this_property": ["Drawing of randomly displaced supercells: 1 s on 4 vCPUs (AMD EPYC).", "r²SCAN+rVV10 single point, 58 runs: from 6 s (30 atoms, 8 k-points) to 19 s (30 atoms, 3×3×3 k-mesh) on 16 vCPUs (AMD EPYC), summing to 9.4 min.", "r²SCAN+rVV10 single point, 54 runs: from 7 s (18 atoms, 12 k-points) to 22 s (24 atoms, 12 k-points) on 4 vCPUs, summing to 14 min.", "r²SCAN DFPT permittivity and Born charges with their ground state (6 atoms, 75 k-points, further k-points of its own for the field's response): 15 s on 4 vCPUs (AMD EPYC).", "phono3py and FourPhonon, phonon Boltzmann transport with three-phonon scattering and randomly sampled four-phonon processes, after a fit of force constants to given forces (6 atoms, 2,025 three-phonon q-points): 3.0 min on 16 vCPUs (AMD EPYC).", "Together these used 4.2 vCPU-hours."]}}